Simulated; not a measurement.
{"formula": "Fe5Rh3", "space_group": "Cmmm", "property": "optical response and colour of a metal", "method": {"name": "r²SCAN", "program": "dft", "known_error": "In our tests on 21 metals, its reflectance near 633 nm missed the measured one by 4 percentage points in the median, but by 19 to 28 in copper, TiN and AuAl₂, and in an earlier test by 38 in VN."}, "notes": ["The spectrum is that of independent particles, without local fields or spin–orbit coupling. The free electrons' damping isn't calculated, but taken as 0.1 eV. The transitions between bands are smeared by 0.1 eV, and their lifetimes, which would smooth peaks and dips, are left out.", "A reflectance is a flat surface's at normal incidence, and the colour is that of its mirror reflection in daylight. They and ε are means over polarisations. The film is free-standing and has that mean ε, and the sunlight is AM1.5G. The sphere is far smaller than the wavelength, and a value for a range is a mean over photon energy. The dip is the lowest clear local minimum from 390 to 750 nm, and its place is only rough.", "These are the figures of the magnetic order that is given, and can change much with that order. The plasma energy and colour can be far off if the moments are false.", "The lowest plasmon is taken as the first energy at which ε₁ rises through zero with an ε₂ under 2, or under 5 if that zero is sharp. The strongest peak of energy loss can lie far higher. Over 8 eV ε₁ often grazes zero, so the plasmon can be many eV wide, and another zero could have counted. Its energy hasn't been tested against measurement.", "The remaining notes are on the crystal's structure and ground state.", "r²SCAN can give a metal moments that are too large, or that the real one lacks, and can choose the wrong order."], "caution": "The crystal's structure or ground state is in some doubt; see the notes after the results.", "values": {"unscreened_plasma_energy_of_free_electrons_eV": 4.83, "polarisation_of_plasmon_and_onset": "none, as they are those of the mean ε", "lowest_plasmon_eV": 8.65, "interband_onset_eV": null, "reflectance_percent": {"450 nm": 58, "550 nm": 54, "633 nm": 55, "650 nm": 55}, "permittivity_at_633_nm": {"ε1": 3.2, "ε2": 24}, "dip_in_reflectance": {"wavelength_nm": 560, "reflectance_percent": 54}, "interband_ε2": {"0.5 eV": 39, "0.75 eV": 58, "1 eV": 40, "1.25 eV": 29, "1.5 eV": 25, "2 eV": 24, "3 eV": 21, "5 eV": 6.9}, "colour_CIELAB": {"L*": 79, "a*": 1, "b*": -3, "C*": 3}, "sunlight_absorbed_by_an_opaque_piece_percent": 40, "daylight_through_a_10_nm_film_percent": 18, "width_of_hyperbolic_range_eV": 0.0, "absorption_of_a_small_sphere_in_water_um2_per_um3": {"400 to 700 nm": 11, "700 to 1350 nm": 4.9}, "mean_interband_ε2_from_800_to_2500_nm": 40}, "structure": {"cell": {"a": 5.93, "b": 8.392, "c": 4.188}, "sites": [["Fe", "2a", 0, 0, 0], ["Fe", "4e", 0.25, 0.25, 0], ["Fe", "4h", 0.2427, 0, 0.5], ["Rh", "2b", 0.5, 0, 0], ["Rh", "4j", 0, 0.2509, 0.5]], "relaxed_in": "r²SCAN", "starting_structure": "a calculated one from the Alexandria database"}, "ground_state": {"method": "r²SCAN", "program": "dft", "energy_above_hull_meV_per_atom": 0, "magnetic_order": "ferromagnetic"}, "notes_on_the_results": {"notes": ["The free electrons' plasma energy is 4.83 eV (4.8 along a, 4.8 along b and 4.9 along c). The mean ε₁ first rises through zero at 1.52 eV, but with an ε₂ of 25 that is too damped to count as a plasmon. The lowest zero that is sharp, or has little loss, is the plasmon at 8.65 eV.", "Up to 8 eV, the mean ε₂ of the transitions between bands has local peaks of 58 at 0.8 eV and 3.7 at 7.6 eV. It is already over 1 at 0.3 eV, the lowest energy that is looked at, so no onset is given. A clear window, in which it stays under 1 just above the plasmon, is looked for only where the plasmon lies under 5 eV.", "At 633 nm, depending on the polarisation, it reflects 54% along a, 54% along b and 56% along c, a contrast of 2 points.", "The absorption of a small sphere of it in water has no strong, clear peak between 0.5 and 5 eV, but rises to 73 μm² per μm³ by 5 eV. The sphere's plasmon needs ε₁ near −3.5 and a small ε₂.", "From 0.65 eV to 0.78 eV, ε₁ is negative for one polarisation and positive for another, and that is the widest of several such stretches. But to count as hyperbolic it has to be larger in size than ε₂ in both, and no such range is 0.05 eV wide. Within that stretch it comes nearest at 0.72 eV, where ε is −8.9 + 63i along a, −18 + 65i along b and 5.3 + 62i along c.", "The remaining notes are on the crystal's structure and ground state.", "The ground state leaves out spin–orbit coupling, which is strong on Rh, and can change or remove the moments, and with them the order and any gap."]}, "run_times": {"this_property": ["r²SCAN single point with independent-particle optics (8 atoms, 864 k-points, 432-point k-mesh for the optics, 150 bands, k·p interpolation between the k-points, spin-polarised): 84 s on 16 vCPUs (AMD EPYC)."]}}